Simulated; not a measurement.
{"formula": "Ba5SiSb2", "space_group": "Pnma", "property": "spin–orbit splittings at the band edges", "method": {"name": "r²SCAN with spin–orbit coupling", "program": "dft", "known_error": "In our tests on 11 semiconductors with no atom heavier than tellurium, r²SCAN's split-off energies were typically 5% under the measured ones (in Carrier and Wei, arXiv:cond-mat/0403409), while its gaps are usually too narrow, and its spin splittings have had only one test against measurement (Sakano et al., arXiv:1205.3005)."}, "notes": ["The bands, and so the gap, were made self-consistent with spin–orbit coupling, with no atom moved.", "The crystal has an inversion, which with time reversal keeps every level twofold, so no band's spins are split.", "Coordinates of k are in the reciprocal axes of the conventional cell.", "The remaining notes are on the crystal's structure and ground state.", "Without spin–orbit coupling, a narrow gap in r²SCAN+rVV10 of a compound of Sb, Te, Hg or Tl can be too wide as well as too narrow."], "values": {"r²SCAN_gap_without_the_coupling_eV": 0.73, "r²SCAN_gap_with_the_coupling_eV": 0.72, "valence_top_at": "near k = (0, 0, 0.25)", "conduction_bottom_at": "Γ", "valence_spin_splitting_meV": 0, "valence_spin_splitting_coefficient_α_eV_Å": 0, "conduction_spin_splitting_meV": 0, "conduction_spin_splitting_coefficient_α_eV_Å": 0}, "structure": {"cell": {"a": 14.007, "b": 10.414, "c": 8.885}, "sites": [["Ba", "4c", -0.0003, 0.25, 0.0568], ["Ba", "4c", 0.2011, 0.25, 0.6501], ["Ba", "4c", 0.2835, 0.25, 0.1716], ["Ba", "8d", 0.0756, 0.5263, 0.3179], ["Si", "4c", 0.0116, 0.25, 0.4403], ["Sb", "8d", 0.1685, 0.0057, 0.9382]], "relaxed_in": "r²SCAN+rVV10", "starting_structure": "a guess, made by putting other elements into another crystal's structure, and relaxing or resizing it with learned potentials"}, "ground_state": {"method": "r²SCAN+rVV10", "program": "dft", "energy_above_hull_meV_per_atom": 0, "magnetic_order": "none"}, "notes_on_the_results": {"notes": ["Without the coupling, neither edge is a threefold level that lies clear of the other bands, so no split-off energy is given."]}, "run_times": {"this_property": ["r²SCAN single point (32 atoms, 8 k-points): 23 s on 4 vCPUs (Intel Xeon).", "r²SCAN single point (32 atoms, 36 k-points): 18 s on 16 vCPUs (AMD EPYC).", "r²SCAN single point with band energies, 3 runs (32 atoms, 24 k-points): from 16 s (bands at 7 k-points) to 43 s (bands at 55 k-points) on 16 vCPUs (AMD EPYC), summing to 79 s.", "r²SCAN+SOC single point with band energies (32 atoms, 18 k-points, with a search for the band edges over many further k-points): 95 s on 16 vCPUs (AMD EPYC).", "Together these used 53 vCPU-minutes."]}}